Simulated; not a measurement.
{"formula": "Ba2EuPuO6", "space_group": "P2_1/c", "property": "electric field gradients and quadrupole couplings", "method": {"name": "r²SCAN+U (U = 1 eV on Pu)", "program": "dft", "known_error": "In our tests on 74 crystals, none a known magnet or with a U, 83 quadrupole couplings lay typically 10% from the measured ones, but small ones can be far off, and in four salts with nearly degenerate d orbitals Fe's Mössbauer splittings were mostly 1.6 to 3 times too large."}, "notes": ["The gradients are for atoms at rest. Vzz is the tensor's principal value of largest size. A coupling is the size of eQVzz/h, for the isotope's tabulated quadrupole moment Q (Stone, IAEA, INDC(NDS)-0833, 2021). A site's number counts its element's sites in the structure's order.", "Spin–orbit coupling is left out, which can move the gradients at and beside Eu and Pu. In our tests it moved some heavy elements' by next to nothing, and Bi's in Bi₂Se₃ by over half.", "The remaining notes are on the crystal's structure and ground state.", "r²SCAN puts Eu's filled 4f levels too high, which narrows the gap of a compound of divalent Eu or closes it, and its volume can be 5% too small. It also binds trivalent Eu too weakly, by about 0.6 eV for each Eu atom beyond its usual error, in our test against measurement.", "Beside the open 4f shell of trivalent Ce, Eu or Yb, the gap in r²SCAN+U usually opens at the 4f levels, and was 4 to 8 times too narrow in our tests on five oxides.", "r²SCAN+U can choose the wrong magnetic order, or give one to a crystal that really has none."], "caution": "Some of these results are doubtful; see the notes after them.", "values": {"sites": {"Ba": {"Vzz_1e21_V_per_m2": -7.32, "asymmetry": 0.23, "isotope": "137Ba", "quadrupole_coupling_size_MHz": 41.7, "highest_NQR_line_MHz": 21.1}, "Eu": {"Vzz_1e21_V_per_m2": null}, "Pu": {"Vzz_1e21_V_per_m2": null}, "O1": {"Vzz_1e21_V_per_m2": 1.85, "asymmetry": 0.73, "Vzz_axis": "towards a neighbouring Pu", "isotope": "17O", "quadrupole_coupling_size_MHz": 1.15, "highest_NQR_line_MHz": 0.317}, "O2": {"Vzz_1e21_V_per_m2": 1.21, "asymmetry": 0.26, "Vzz_axis": "towards a neighbouring Pu", "isotope": "17O", "quadrupole_coupling_size_MHz": 0.752, "highest_NQR_line_MHz": 0.223}, "O3": {"Vzz_1e21_V_per_m2": 2.01, "asymmetry": 0.52, "Vzz_axis": "towards a neighbouring Pu", "isotope": "17O", "quadrupole_coupling_size_MHz": 1.24, "highest_NQR_line_MHz": 0.355}}}, "structure": {"cell": {"a": 6.215, "b": 6.164, "c": 10.676, "beta": 125.39}, "sites": [["Ba", "4e", 0.2563, 0.0162, 0.7502], ["Eu", "2a", 0, 0, 0], ["Pu", "2d", 0.5, 0, 0.5], ["O", "4e", 0.1855, 0.0144, 0.2599], ["O", "4e", 0.2786, 0.7219, 0.0383], ["O", "4e", 0.3226, 0.2378, 0.0422]], "relaxed_in": "r²SCAN+U (U = 1 eV on Pu)", "starting_structure": "a guess, made by putting other elements into another crystal's structure, and relaxing or resizing it with learned potentials"}, "ground_state": {"method": "r²SCAN+U", "program": "dft", "energy_above_hull_meV_per_atom": 0, "magnetic_order": "antiferromagnetic"}, "notes_on_the_results": {"notes": ["In 10²¹ V/m², Vzz comes out as +3.62 (asymmetry 0.78) at Eu. That isn't given as a value, since the f shell isn't half full, and this calculation can't be relied on for which of its orbitals are filled.", "In 10²¹ V/m², Vzz comes out as +6.77 (asymmetry 1.00) at Pu. That isn't given as a value, since the f shell may be partly filled, and this calculation can't be relied on for which of its orbitals are filled.", "By Löwdin's projections, O1's p orbital along the axis of Vzz holds 1.56 electrons, and the two across it 1.65 each on average; O2's p orbital along the axis of Vzz holds 1.57 electrons, and the two across it 1.64 each on average; O3's p orbital along the axis of Vzz holds 1.56 electrons, and the two across it 1.65 each on average. These counts move charge from anions to cations, so they compare only between sites with like neighbours, and to about 0.03 electron. In our tests an imbalance of under 0.2 electron followed the gradient poorly.", "The gradients are those of the magnetic state, whose order, uneven filling of the orbitals or slight distortion can give a site a gradient or an asymmetry that the structure's symmetry forbids. Where it makes a site's atoms differ, the largest is given. Vzz runs from +1.77 to +1.85 at O1. An NQR line leaves out the hyperfine field of that order, which would split it.", "Where the asymmetry is near 1, Vzz's sign and axis say little.", "The remaining notes are on the crystal's structure and ground state.", "Learned potentials relaxed some other structures of this formula and put them higher, and DFT didn't calculate them, so one may still be lower.", "The ground state's moments on plutonium are the spins alone, without the orbital moments that spin–orbit coupling brings. The real moments on plutonium, and their order, may be quite different, or they may vanish.", "Its Eu has a moment of about 6 μB, which marks it as trivalent, or nearly so. The real trivalent ion has no moment in its ground state, since its orbital moment, which is left out here, cancels its spin. r²SCAN+U also puts its one empty majority-spin 4f level at or just above the Fermi level, which closes any real gap or makes it far too narrow.", "The electrons with a U may settle in several states, and this is the lowest that a search found in this cell.", "The ground state's band edges weren't searched for again with spin–orbit coupling, so its gap with that may be too wide."]}, "run_times": {"this_property": ["r²SCAN+U single point with electric field gradients (40 atoms, 60 k-points, spin-polarised): 8.0 min on 16 vCPUs (Intel Xeon).", "r²SCAN+U single point (40 atoms, 60 k-points, spin-polarised): 7.4 min on 16 vCPUs (Intel Xeon).", "Together these used 4.1 vCPU-hours."]}}